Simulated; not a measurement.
{"property": "binding energies and charge levels of a defect pair", "host": "silicon", "formula": "Si", "space_group": "Fd-3m", "defect": "Zn on a site of Si next to an interstitial O", "symbol": "Zn_Si–O_i", "method": "The defects' values and the gaps are calculated by DFT, and not measured. The main ones are the hybrid HSE06's, with r²SCAN's beside them where those were obtained. The program is the DFT code, a plane-wave PAW code, at 420 eV, with one mean-value k-point in each supercell. In every functional the cell is held at r²SCAN's lattice, and the host's sites and the distances between them are r²SCAN's. At each charge r²SCAN relaxed many starts in the small cell (sites, bonds made or broken, spins and random moves), and the best of those in the main cell. HSE06 then relaxed the best few at the charges that might be stable, with further starts where a carrier might settle on one atom. In the main cell the lowest states' energies add r²SCAN's change from that k-point to a 2×2×2 mesh. Charged cells have Kumagai and Oba's correction (Phys. Rev. B 89, 195205), by our own code, with the static permittivity. Band edges are the perfect crystal's in the same functional, a hybrid's from a coarse mesh plus r²SCAN's change to a fine one, and they aren't shifted to the measured gap. As a check of the size, r²SCAN's lowest structures were relaxed again in the large cell. There is no spin–orbit coupling, dispersion term or vibrational energy. Each run's spin is collinear and fixed. Open shells with no net spin were tried only on dangling bonds in a covalent crystal, or where some moments had turned over by themselves. Holes on separate anions were mostly tried only with parallel spins, so their net spin is undecided.", "known_error": "Against 60 measured levels of pairs, most of them in Si and none a deep one in an oxide, this method's HSE06 missed by 0.09 eV on average and by at most 0.42, so close levels or spins may be in the wrong order, and 14 of the 60 came out metastable or at or beyond a band's edge. Against 18 measured binding energies HSE06 missed by 0.21 eV on average and by at most 0.74, nearly always binding too strongly. Other functionals' values weren't checked against measurements. Levels in wide-gap oxides and nitrides are probably less sure, since they move with the share of exact exchange. The large cell moved about 95% of r²SCAN's levels and bindings by 0.09 eV or less, though it tends to move a layered host's further. Searching 61 defects again, with three times the random moves, found a lower state in HSE06 for 5 of them, by 0.2 to 0.5 eV, and at 7 of 183 stable charges.", "definitions": "The two parts are nearest neighbours of their kinds of site, and an interstitial lies beside its partner or on an atom beside it. A binding energy is the separate parts' energy less the pair's, so it's positive where they attract. At a fixed charge the parts share it in the cheapest way that their counted states allow, which may leave a hole (h⁺) or an electron (e⁻) to the crystal. At a given Fermi level each has its own stable charge, and electrons come and go at that level. A neutral defect is the lowest of its neutral state and its charged ones with their carriers given to the crystal, at the band's edge or self-trapped. Each charge has the lowest sites, shape and spin that were found for it, so a level may join states on unlike sites. Levels are thermodynamic. Stable charges, structures and unlabelled values are HSE06's. A level at or just beyond an edge is of a localised state, and may lie inside the real gap, above all where HSE06's is too narrow. Another functional's values are for the same charges, from its own valence band, and may lie outside its own gap. They're left out where no such state was obtained in it, or its lowest isn't counted. A state isn't counted if a carrier has over 30% of its weight spread on the far half of the atoms, so shallow, hydrogen-like levels are missing, and such a donor or acceptor shows as charged across the gap. Nor is one in which the host breaks down at an extreme charge, by joining its anions with more holes than the parts bring or by further atoms leaving their sites, though most that have a milder charge's shape do count, as do most pairs with v_O at +2. Such states weren't searched in full. A state's energy is its cell's less the perfect cell's, with its electrons exchanged at the valence band's top and no reservoir for its atoms. Its nearest atoms are in Å from its middle. An atom's moment is the spin in its share of the cell, which can be a neighbour's dangling bond's. A small v is a vacancy.", "notes_with_values_in_HSE06_unless_they_name_another_method": ["Some of these results are doubtful; see the notes after them."], "band_gap_eV": {"HSE06": 1.14, "r2SCAN": 0.77}, "binding_energies": {"at_fixed_charge": [{"reaction": "Zn_Si(0) + O_i(0) → Zn_Si–O_i(0)", "binding_eV": {"HSE06": 0.84, "r2SCAN": 0.58, "r2SCAN_in_the_large_cell": 0.55}}, {"reaction": "Zn_Si(-1) + O_i(0) → Zn_Si–O_i(-1)", "binding_eV": {"HSE06": 0.21, "r2SCAN": 0.17, "r2SCAN_in_the_large_cell": 0.16}}, {"reaction": "Zn_Si(-2) + O_i(0) → Zn_Si–O_i(-2)", "binding_eV": {"HSE06": -0.13, "r2SCAN": -0.1, "r2SCAN_in_the_large_cell": -0.1}}], "by_fermi_level_in_HSE06": [{"fermi_level": "the valence band's top", "reaction": "Zn_Si(0) + O_i(0) → Zn_Si–O_i(0)", "binding_eV": {"HSE06": 0.84}}, {"fermi_level": "mid-gap", "reaction": "Zn_Si(-1) + O_i(0) → Zn_Si–O_i(0) + e⁻", "binding_eV": {"HSE06": 0.58}}, {"fermi_level": "the conduction band's bottom", "reaction": "Zn_Si(-2) + O_i(0) → Zn_Si–O_i(-2)", "binding_eV": {"HSE06": -0.13}}], "between_neutral_defects_in_HSE06": {"binding_eV": {"HSE06": 0.84}, "with_their_carriers_in_the_crystal": []}}, "stable_charges_in_HSE06": [0, -1, -2], "charge_transition_levels": [{"transition": "(0/-1)", "above_valence_band_eV": {"HSE06": 0.95, "r2SCAN": 0.59, "r2SCAN_in_the_large_cell": 0.59}, "below_conduction_band_in_HSE06_eV": 0.2}, {"transition": "(-1/-2)", "above_valence_band_eV": {"HSE06": 0.97, "r2SCAN": 0.72, "r2SCAN_in_the_large_cell": 0.72}, "below_conduction_band_in_HSE06_eV": 0.18}], "parts_alone": {"Zn_Si": {"stable_charges_in_HSE06": [0, -1, -2], "charge_transition_levels": [{"transition": "(0/-1)", "above_valence_band_eV": {"HSE06": 0.32, "r2SCAN": 0.18, "r2SCAN_in_the_large_cell": 0.2}, "below_conduction_band_in_HSE06_eV": 0.83}, {"transition": "(-1/-2)", "above_valence_band_eV": {"HSE06": 0.63, "r2SCAN": 0.45, "r2SCAN_in_the_large_cell": 0.46}, "below_conduction_band_in_HSE06_eV": 0.52}], "levels_at_or_just_beyond_an_edge_in_HSE06": [{"transition": "(+1/0)", "above_valence_band_eV": {"HSE06": 0.01, "r2SCAN": -0.06, "r2SCAN_in_the_large_cell": -0.04}, "below_conduction_band_in_HSE06_eV": 1.14}]}, "O_i": {"stable_charges_in_HSE06": [0], "charge_transition_levels": []}}, "states": [{"method": "HSE06, with r²SCAN's change to the finer mesh in its energy", "charge": 1, "stable_for_fermi_levels_eV": null, "net_spin_μB": 1, "structure": "One Zn lies 0.33 Å from a 4-fold site of Si, with 4 Si at 2.36 to 2.62 Å and 1 O at 2.52 Å. One O lies between the sites, with 2 Si at 1.64 to 1.68 Å. Those two atoms are 2.52 Å apart. Of the host's other atoms, these have drawn apart: Si–Si from 2.36 to 3.15 Å. Its largest moments, in μB, are 0.12 on Si, 0.12 on Si and 0.10 on Zn.", "energy_eV": {"HSE06": -3247.977}, "of_which_Kumagai_Oba_correction_eV": 0.104}, {"method": "HSE06, with r²SCAN's change to the finer mesh in its energy", "charge": 0, "stable_for_fermi_levels_eV": [0.0, 0.95], "net_spin_μB": 0, "structure": "One Zn lies 0.82 Å from a 4-fold site of Si, with 1 O at 2.05 Å and 2 Si at 2.28 Å. One O lies between the sites, with 2 Si at 1.72 Å and 1 Zn at 2.05 Å. Those two atoms are 2.05 Å apart.", "energy_eV": {"HSE06": -3248.275}, "of_which_Kumagai_Oba_correction_eV": 0, "nearest_atoms": ["Zn 0.00 0.00 -1.02", "O 0.00 0.00 1.02", "Si -1.19 1.19 1.42", "Si 1.19 -1.19 1.41", "Si 1.53 1.53 -1.72", "Si -1.53 -1.53 -1.72", "Si 2.76 0.06 2.60", "Si 0.06 2.76 2.60", "Si -0.06 -2.76 2.60", "Si -2.76 -0.06 2.60"], "next_state_found": {"method": "HSE06, with r²SCAN's change to the finer mesh in its energy", "higher_by_eV": {"HSE06": 0.22}, "net_spin_μB": 0, "structure": "One Zn lies 0.39 Å from a 4-fold site of Si, with 4 Si at 2.31 to 2.63 Å and 1 O at 2.53 Å. One O lies between the sites, with 2 Si at 1.64 to 1.67 Å. Those two atoms are 2.53 Å apart. Of the host's other atoms, these have drawn apart: Si–Si from 2.36 to 3.15 Å."}}, {"method": "HSE06, with r²SCAN's change to the finer mesh in its energy", "charge": -1, "stable_for_fermi_levels_eV": [0.95, 0.97], "net_spin_μB": 1, "structure": "One Zn lies on a 4-fold site of Si, with 4 Si at 2.34 to 2.48 Å and 1 O at 2.90 Å. One O lies between the sites, with 2 Si at 1.62 Å. Those two atoms are 2.90 Å apart. Of the host's other atoms, these have drawn apart: Si–Si from 2.36 to 3.19 Å. Its largest moments, in μB, are 0.28 on Si, 0.15 on Zn and 0.15 on Si.", "energy_eV": {"HSE06": -3247.329}, "of_which_Kumagai_Oba_correction_eV": 0.08, "nearest_atoms": ["Zn -0.30 1.00 1.00", "O 0.30 -1.00 -1.00", "Si -0.43 -2.03 -2.02", "Si 1.48 -0.22 -0.22", "Si -1.56 2.20 -0.57", "Si -1.55 -0.57 2.20", "Si 1.30 2.23 2.23", "Si -1.66 -0.54 -3.34", "Si -1.66 -3.34 -0.54", "Si 2.64 -1.87 0.95", "Si 2.64 0.94 -1.87"]}, {"method": "HSE06, with r²SCAN's change to the finer mesh in its energy", "charge": -2, "stable_for_fermi_levels_eV": [0.97, 1.14], "net_spin_μB": 0, "structure": "One O lies between the sites, with 2 Si at 1.61 to 1.65 Å. One Zn lies on a 4-fold site of Si, with 4 Si at 2.32 to 2.35 Å. Those two atoms are 3.42 Å apart. Of the host's other atoms, these have drawn apart: Si–Si from 2.36 to 3.12 Å.", "energy_eV": {"HSE06": -3246.363}, "of_which_Kumagai_Oba_correction_eV": 0.36, "nearest_atoms": ["O -0.55 -1.13 -1.16", "Zn 0.55 1.13 1.16", "Si 0.72 -1.86 -1.84", "Si -1.06 -0.04 -0.03", "Si 1.90 -0.27 2.47", "Si 1.89 2.44 -0.25", "Si -0.85 2.47 2.49", "Si -0.76 -3.13 -3.11", "Si -2.31 1.19 -1.54", "Si -2.30 -1.57 1.21", "Si 1.98 -0.27 -3.01", "Si 1.97 -3.03 -0.24"]}], "search": {"charges_tried": [-4, -3, -2, -1, 0, 1, 2], "r2SCAN_relaxations_in_the_small_cell": 391, "r2SCAN_relaxations_in_the_main_cell": 30, "HSE06_relaxations": 10}, "host_crystal": {"lattice": "relaxed in r²SCAN", "primitive_cell_Å": ["0.0000 2.7221 -2.7221", "-2.7221 -2.7221 0.0000", "0.0000 2.7221 2.7221"], "atoms_Å": ["Si -2.0415 0.6805 -2.0416", "Si -0.6805 2.0416 2.0416"], "static_permittivity_in_r2SCAN_xx_yy_zz": [11.7, 11.7, 11.7], "supercells": {"small": {"atoms": 64, "nearest_image_Å": 10.9}, "main": {"atoms": 216, "nearest_image_Å": 16.3, "matrix": [[-3, -6, -3], [-3, 0, 3], [-3, 0, -3]], "k_point": [0.23, -0.23, -0.25]}, "large": {"atoms": 512, "nearest_image_Å": 21.8}}}, "notes_on_the_results": {"notes_with_values_in_HSE06_unless_they_name_another_method": ["Zn_Si(+1) has another spin within 0.1 eV, so its spin is undecided."]}, "run_times": ["search of many r²SCAN relaxations, four at a time, in the small cell, 12 runs (64 to 65 atoms): 481 to 1,202 s each on 16 vCPUs (AMD EPYC).", "r²SCAN relaxation, in the main cell, 31 runs: 70 to 418 s each on 8 vCPUs (AMD EPYC, Intel Xeon).", "HSE06 band edges, in the primitive cell (2 atoms): 7 s on 32 vCPUs (AMD EPYC).", "r²SCAN band edges, in the primitive cell, 2 runs (2 atoms): 6 to 14 s each on 32 vCPUs (AMD EPYC).", "HSE06 relaxation, in the main cell, 11 runs: 7 to 23 s each on one H100.", "r²SCAN single point, in the main cell on 2×2×2 k-points, 11 runs: 87 to 266 s each on 16 vCPUs (AMD EPYC, Intel Xeon).", "r²SCAN single point, in the main cell, 5 runs: 59 to 166 s each on 8 vCPUs (AMD EPYC).", "r²SCAN relaxation, in the large cell: 113 s on 32 vCPUs (AMD EPYC).", "r²SCAN relaxation, in the large cell, 3 runs: 8 to 15 s each on one H100."]}